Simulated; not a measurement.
{"formula": "Ti5VC5", "space_group": "C2/m", "property": "electric field gradients and quadrupole couplings", "method": {"name": "r²SCAN", "program": "dft", "known_error": "In our tests on 74 crystals, 83 quadrupole couplings of various elements lay typically 10% from the measured ones, and within 25% four times in five, though small ones can be far off."}, "notes": ["The gradients are for atoms at rest. Vzz is the tensor's principal value of largest size. A coupling is the size of eQVzz/h, for the isotope's tabulated quadrupole moment Q (Stone, IAEA, INDC(NDS)-0833, 2021). A site's number counts its element's sites in the structure's order."], "caution": "Some of these results are doubtful; see the notes after them.", "values": {"sites": {"Ti1": {"Vzz_1e21_V_per_m2": 9.86, "asymmetry": 0.18, "isotope": "49Ti", "quadrupole_coupling_size_MHz": 58.9, "highest_NQR_line_MHz": 12.6}, "Ti2": {"Vzz_1e21_V_per_m2": 2.74, "asymmetry": 0.01, "isotope": "49Ti", "quadrupole_coupling_size_MHz": 16.4, "highest_NQR_line_MHz": 3.51}, "Ti3": {"Vzz_1e21_V_per_m2": 3.4, "asymmetry": 0.01, "isotope": "49Ti", "quadrupole_coupling_size_MHz": 20.3, "highest_NQR_line_MHz": 4.36}, "V": {"Vzz_1e21_V_per_m2": -2.18, "asymmetry": 0.97, "Vzz_axis": "along a", "isotope": "51V", "quadrupole_coupling_size_MHz": 2.74, "highest_NQR_line_MHz": 0.528}, "C1": {"Vzz_1e21_V_per_m2": 0.67, "asymmetry": 0.76}, "C2": {"Vzz_1e21_V_per_m2": 0.33, "asymmetry": 0.72}, "C3": {"Vzz_1e21_V_per_m2": 0.25, "asymmetry": 0.62}}}, "structure": {"cell": {"a": 9.571, "b": 4.285, "c": 6.08, "beta": 108.56}, "sites": [["Ti", "2a", 0, 0, 0], ["Ti", "4i", 0.323, 0, 0.1719], ["Ti", "4i", 0.3301, 0, 0.6537], ["V", "2c", 0, 0, 0.5], ["C", "2d", 0, 0.5, 0.5], ["C", "4i", 0.1652, 0, 0.3339], ["C", "4i", 0.1649, 0, 0.832]], "relaxed_in": "r²SCAN", "starting_structure": "a calculated one from the Alexandria database"}, "ground_state": {"method": "r²SCAN", "program": "dft", "energy_above_hull_meV_per_atom": 75, "magnetic_order": "none"}, "notes_on_the_results": {"notes": ["By Löwdin's projections, V's d orbitals hold 3.70 electrons, and dxy + dx²−y² − (dxz + dyz)/2 − dz² is −0.13, with z along the axis of Vzz. These counts move charge from anions to cations, so they compare only between sites with like neighbours, and to about 0.03 electron. A positive imbalance makes Vzz more positive, but uneven p orbitals, which aren't counted, often outweigh it.", "At Ti1, Ti2, Ti3, C1, C2 and C3, a coarser mesh of k-points may change the gradient by up to a quarter, or by 0.04 × 10²¹ V/m² where it is small.", "Where the asymmetry is near 1, Vzz's sign and axis say little."]}, "run_times": {"this_property": ["r²SCAN single point with electric field gradients, 2 runs (11 atoms): 12 s (864 k-points) and 19 s (1,617 k-points) on 16 vCPUs (AMD EPYC).", "r²SCAN single point (11 atoms, 864 k-points): 16 s on 16 vCPUs (AMD EPYC).", "Together these used 13 vCPU-minutes."]}}